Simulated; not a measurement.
{"formula": "Mn3OF6", "space_group": "P1", "property": "relaxed structure and formation energy", "method": {"name": "r²SCAN+U (U = 1.7 eV on Mn)", "program": "dft", "known_error": "On oxides and halides with a U in our tests, it missed measured formation enthalpies by 0.03 eV per atom and volumes by 1% on average. Its competing phases and elements may have used any of our builds. Put on one zero, their energies agreed within 0.13 meV per atom in nine of ten, but about one magnetic run in fifty ended in another state."}, "notes": ["The hull is built from a list of measured and predicted phases of these elements, in the same method. Most of those were relaxed by a learned potential and then loosely by DFT, which in a few left the potential's cell as it was.", "The energies of the metals with a U, and of O₂, F₂ and Cl₂, each have a shift that is fitted to measured formation enthalpies.", "In our tests on fluorides of Cr and Co, the method favoured the metal's higher valence by about 0.2 eV per metal atom, which bears on the energy above the hull.", "A label such as Mn1 counts that element's sites, in the structure's order.", "The formation energy is relative to Mn's fitted energy, O₂'s fitted energy and F₂'s fitted energy.", "In our tests on five chlorides and bromides, the gap in r²SCAN with a U was up to 1.5 eV too narrow. We have tested no fluoride, whose gap may be several eV too narrow.", "r²SCAN+U can choose the wrong magnetic order, or give one to a crystal that really has none."], "caution": "Some of these results are doubtful; see the notes after them.", "values": {"formation_energy_eV_per_atom": -2.641, "energy_above_hull_meV_per_atom": 76, "band_gap_eV": 0.67, "gap_is_direct": true, "least_direct_gap_eV": 0.67, "density_g_per_cm3": 4.02, "volume_Å3_per_atom": 12.17, "magnetic_order": "ferromagnetic", "kind_of_order_is_decided_in_this_method": false, "net_moment_μB_per_formula_unit": 13.0, "dimensions_of_bonding": 3, "is_polar": true, "nearest_neighbours_Å": {"Mn–O": 1.84, "Mn–F": 1.85}, "neighbours": {"Mn1": "2 O at 1.89 and 1.90 Å and 4 F at 1.89 to 2.15 Å [MnO₂F₄ octahedron, uneven bonds, angles 80 to 101°]", "Mn2": "2 O at 2.05 and 2.07 Å and 4 F (2 at 2.09, 1 at 2.28 and 1 at 2.45 Å) [MnO₂F₄ octahedron, uneven bonds, angles 70 to 108°]", "Mn3, Mn4, Mn6, Mn7 and Mn12": "1 O at 1.84 to 1.89 Å and 5 F at 1.86 to 2.21 Å", "Mn5 and Mn11": "6 F (5 at 2.02 to 2.26 and 1 at 2.51 to 2.56 Å) [more F from 2.83 Å]", "Mn8": "4 F at 1.99 to 2.31 Å and 2 O at 2.03 and 2.09 Å [MnF₄O₂ octahedron, uneven bonds, angles 73 to 98°]", "Mn9": "1 O at 1.84 Å and 5 F at 1.92 to 2.24 Å [MnOF₅ octahedron, uneven bonds, angles 77 to 115°; 1 more F at 2.75 Å]", "Mn10": "6 F at 1.85 to 2.26 Å [MnF₆ octahedron, uneven bonds, angles 77 to 115°]", "O1, O2, O3 and O4": "3 Mn at 1.84 to 2.09 Å", "F1, F4, F13 and F24": "2 Mn at 1.86 to 2.06 Å (151 to 172° apart)", "F2 and F12": "2 Mn (1 at 1.85 to 1.88 and 1 at 2.12 Å) (106 to 122° apart)", "F3": "3 Mn (1 at 1.89, 1 at 2.14 and 1 at 2.51 Å, the nearest two 93° apart)", "F5": "3 Mn (1 at 1.87, 1 at 2.19 and 1 at 2.56 Å, the nearest two 91° apart)", "F6": "3 Mn (2 at 2.02 and 1 at 2.28 Å, the nearest two 133° apart)", "F7, F8, F17 and F20": "3 Mn at 1.95 to 2.31 Å", "F9, F18, F19 and F22": "3 Mn at 1.93 to 2.24 Å", "F10": "3 Mn (1 at 1.94, 1 at 2.09 and 1 at 2.45 Å, the nearest two 124° apart)", "F11, F15, F16 and F23": "2 Mn at 1.89 to 2.10 Å (107 to 117° apart)", "F14": "2 Mn at 1.96 and 2.07 Å (177° apart)", "F21": "2 Mn at 1.85 and 2.13 Å (144° apart)"}, "shortest_distances_of_other_pairs_Å": {"Mn–Mn": 2.91}, "lowest_mixture_of_other_formulas": [{"formula": "Mn2F5", "space_group": "P-1", "share_of_atoms": 0.7, "formation_energy_eV_per_atom": -2.855, "structure_is_from": "our own calculations"}, {"formula": "MnF2", "space_group": "P4_2/mnm", "share_of_atoms": 0.15, "formation_energy_eV_per_atom": -2.953, "structure_is_from": "the Materials Project"}, {"formula": "MnO2", "space_group": "P4_2/mnm", "share_of_atoms": 0.15, "formation_energy_eV_per_atom": -1.836, "structure_is_from": "the Materials Project"}], "energy_above_that_mixture_meV_per_atom": 76}, "structure": {"cell": {"a": 4.726, "b": 10.107, "c": 11.422, "alpha": 65.75, "beta": 79.21, "gamma": 90.03}, "sites": [["Mn", "1a", 0, 0, 0], ["Mn", "1a", 0.0052, 0.7835, 0.8651], ["Mn", "1a", 0.1604, 0.1243, 0.7076], ["Mn", "1a", 0.2825, 0.4667, 0.5681], ["Mn", "1a", 0.3212, 0.3215, 0.3351], ["Mn", "1a", 0.4248, 0.6864, 0.1456], ["Mn", "1a", 0.4618, 0.4989, 0.0077], ["Mn", "1a", 0.6057, 0.2942, 0.8546], ["Mn", "1a", 0.6237, 0.634, 0.6867], ["Mn", "1a", 0.6984, 0.9787, 0.5426], ["Mn", "1a", 0.826, 0.8213, 0.3297], ["Mn", "1a", 0.9069, 0.1873, 0.1409], ["O", "1a", 0.4496, 0.4607, 0.7062], ["O", "1a", 0.6565, 0.6583, 0.0048], ["O", "1a", 0.806, 0.1648, 0.998], ["O", "1a", 0.9076, 0.9891, 0.8501], ["F", "1a", 0.053, 0.2146, 0.2724], ["F", "1a", 0.1069, 0.4256, 0.4502], ["F", "1a", 0.1581, 0.0128, 0.1358], ["F", "1a", 0.1624, 0.7148, 0.2751], ["F", "1a", 0.165, 0.5143, 0.1345], ["F", "1a", 0.2228, 0.8264, 0.0097], ["F", "1a", 0.2516, 0.3357, 1.0025], ["F", "1a", 0.3037, 0.6437, 0.8313], ["F", "1a", 0.3629, 0.1333, 0.8544], ["F", "1a", 0.3839, 0.9655, 0.7027], ["F", "1a", 0.4466, 0.2743, 0.5896], ["F", "1a", 0.4677, 0.8231, 0.557], ["F", "1a", 0.4937, 0.1384, 0.44], ["F", "1a", 0.5557, 0.6357, 0.4521], ["F", "1a", 0.5645, 0.521, 0.2671], ["F", "1a", 0.6528, 0.0202, 0.2667], ["F", "1a", 0.6218, 0.3342, 0.1515], ["F", "1a", 0.7104, 0.8334, 0.1496], ["F", "1a", 0.7542, 0.484, 0.8716], ["F", "1a", 0.828, 0.7885, 0.7089], ["F", "1a", 0.9415, 0.1023, 0.5692], ["F", "1a", 0.9607, 0.2911, 0.7141], ["F", "1a", 0.9812, 0.9115, 0.4439], ["F", "1a", 0.9824, 0.5993, 0.5975]], "relaxed_in": "r²SCAN+U (U = 1.7 eV on Mn)", "before_relaxation": {"source": "a calculated one from the Materials Project", "space_group": "P1", "cell": {"a": 4.832, "b": 10.234, "c": 11.632, "alpha": 65.57, "beta": 79.68, "gamma": 89.62}, "sites": [["Mn", "1a", 0, 0, 0], ["Mn", "1a", 0.0071, 0.7797, 0.8751], ["Mn", "1a", 0.1587, 0.1278, 0.7077], ["Mn", "1a", 0.2899, 0.4731, 0.5655], ["Mn", "1a", 0.3093, 0.3243, 0.338], ["Mn", "1a", 0.44, 0.681, 0.1546], ["Mn", "1a", 0.4774, 0.4987, 0.0097], ["Mn", "1a", 0.6038, 0.2961, 0.8547], ["Mn", "1a", 0.6433, 0.6349, 0.6906], ["Mn", "1a", 0.6976, 0.9814, 0.5467], ["Mn", "1a", 0.8389, 0.8223, 0.3301], ["Mn", "1a", 0.9058, 0.185, 0.1429], ["O", "1a", 0.4591, 0.4653, 0.7045], ["O", "1a", 0.6715, 0.6543, 0.0146], ["O", "1a", 0.8016, 0.1651, 0.9983], ["O", "1a", 0.9143, 0.9882, 0.8495], ["F", "1a", 0.0695, 0.2147, 0.2686], ["F", "1a", 0.1027, 0.4307, 0.4513], ["F", "1a", 0.1493, 0.0173, 0.137], ["F", "1a", 0.1713, 0.7169, 0.276], ["F", "1a", 0.1928, 0.5131, 0.1467], ["F", "1a", 0.2221, 0.8257, 0.0123], ["F", "1a", 0.2743, 0.3397, 0.9995], ["F", "1a", 0.3151, 0.6432, 0.8493], ["F", "1a", 0.3542, 0.1376, 0.857], ["F", "1a", 0.4018, 0.9767, 0.6975], ["F", "1a", 0.4375, 0.2799, 0.591], ["F", "1a", 0.4746, 0.8175, 0.5705], ["F", "1a", 0.5072, 0.1465, 0.4339], ["F", "1a", 0.5645, 0.6436, 0.4482], ["F", "1a", 0.578, 0.5095, 0.28], ["F", "1a", 0.6509, 0.0145, 0.27], ["F", "1a", 0.6525, 0.339, 0.1431], ["F", "1a", 0.712, 0.8337, 0.1488], ["F", "1a", 0.7651, 0.4843, 0.8659], ["F", "1a", 0.844, 0.7855, 0.7176], ["F", "1a", 0.9475, 0.106, 0.5695], ["F", "1a", 0.949, 0.2887, 0.7179], ["F", "1a", 0.972, 0.9158, 0.4482], ["F", "1a", 0.9995, 0.6032, 0.5928]]}}, "notes_on_the_results": {"notes": ["DFT reaches this structure both by itself and after a learned potential has taken the relaxation's first steps. No distortion of lower symmetry was looked for, except any that an order of spins or orbitals brings, so the crystal may be unstable against one.", "Another state ties with parallel spins, which are shown by convention.", "Through its 0 to 2 O and 4 to 6 F, each Mn shares edges with 1 to 4 Mn, and corners with 4 to 8 Mn (Mn–O/F–Mn 114 to 177°).", "Another structure of this formula, one from the Materials Project in space group P-1, lies 5 meV per atom below the crystal, which counts as a tie, and its volume is about 9% larger.", "The magnetic order is undecided, since the lowest states are too close to rank with confidence.", "The gap depends on the order: in r²SCAN+U and on the same k-points, another state, with opposed spins and no net moment, has a gap that is 0.06 eV wider.", "Occupations of the d shells' natural orbitals, out of 1 for each spin, with U = 1.7 eV on Mn: Mn1, majority 1.00, 0.99 × 2, 0.98, 0.48 and minority 0.22, 0.12, 0.08, 0.07, 0.06; Mn2, majority 1.00, 0.99 × 2, 0.98, 0.95 and minority 0.08, 0.07, 0.04, 0.02 × 2; Mn3, majority 1.00, 0.99 × 2, 0.98, 0.47 and minority 0.21, 0.11, 0.08, 0.07, 0.04; Mn4, majority 1.00, 0.99, 0.98 × 2, 0.51 and minority 0.18, 0.10, 0.07 × 2, 0.05. Other sites are left out.", "The electrons with a U may settle in several states, and this is the lowest that a search found in this cell.", "The band gap is direct, at the zone-boundary point k = (0, 0, 0.5). Both edges of the gap belong to the majority spin. Here k is in the reciprocal axes of the conventional cell."]}, "run_times": {"relaxation_and_ground_state": ["The learned potential PET-OMat, first guess at the structure, which DFT may not use (40 atoms): 11 s on 4 vCPUs (Intel Xeon).", "r²SCAN+U single point, 68 runs (spin-polarised): from 39 s (40 atoms, 16 k-points, light settings) to 7.5 min (160 atoms, 15 k-points, light settings) on 16 vCPUs (Intel Xeon), summing to 2.4 h.", "r²SCAN+U search for the lowest filling of the orbitals, 3 runs (40 atoms, spin-polarised, light settings): from 64 s to 84 s (both of those: 12 k-points) on 16 vCPUs (Intel Xeon), summing to 3.7 min.", "r²SCAN+U relaxation, 7 runs (spin-polarised): from 3.0 min (40 atoms, 20 k-points, 9 steps) to 7.5 min (40 atoms, 54 k-points, 10 steps) on 16 vCPUs (Intel Xeon), summing to 41 min.", "r²SCAN+U single point with band energies, 4 runs (40 atoms, 112 k-points, spin-polarised): from 4.7 min (bands at 15 k-points) to 6.8 min (bands at 92 k-points) on 16 vCPUs (Intel Xeon), summing to 22 min.", "Together these used 57 vCPU-hours."]}}